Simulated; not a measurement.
{"formula": "Li4Ni3SnO8", "space_group": "C2/m", "property": "orbital make-up of the electronic states", "method": {"name": "r²SCAN+U (U = 2.4 eV on Ni), with Löwdin's projections of the states", "program": "our DFT code", "known_error": "In our tests on eleven compounds of Cr to Ni, VASP's U, which acts on other orbitals than our DFT code's, gave the d states 1 to 9 points more of the valence edge, in one made the lowest empty state another band's, and moved the d states' centre up by up to 0.4 eV and the anion's p down by up to 0.6 in the five where those were compared, while another choice of orbitals often changes a share by 10 to 60% of itself."}, "notes": ["Our DFT code projects the states on free atoms' orbitals, made orthogonal by Löwdin's method, and our own script averages over energy, so counts and shares are approximate.", "A shell's centre is the mean energy of the middle 80% of its filled states, over all its element's atoms, and its marks are the means around their 10% and 90% points. Its count includes its share of the bonds, so a formally empty shell has one too.", "What a shell has below the lowest energy that is counted, as in the 2s bands of N, O and F, is left out, so its count can be short.", "Energies are from the valence-band top, and states are counted down to −12 eV, or −17 for Sn 5s. A shell may have gaps between its marks, so its centre is a mean and needn't be a level. Weight in a distant band can pull a mark far out, and the centre too.", "The U lowers the filled states of the shell that it acts on and raises the empty ones, so these figures depend on its size.", "The shares of the highest filled and the lowest empty state are means over any states that are degenerate with them. Those within 0.3 eV can differ, since a flatter band nearby can outweigh that state.", "The rest of the states lies in shells that aren't named, such as most elements' outer s, or in no orbital, as between the atoms. Most metals' empty p shells aren't projected on, so their neighbours' counts and shares take in part of that weight.", "These states are calculated without spin–orbit coupling, which would split Sn 5p.", "The remaining notes are on the crystal's structure and ground state.", "In our tests on oxides of divalent Mn or Ni, the gap in r²SCAN with a U was mostly too narrow, by up to 1.8 eV.", "r²SCAN+U can choose the wrong magnetic order, or give one to a crystal that really has none."], "caution": "The crystal's structure or ground state is in some doubt; see the notes after the results.", "values": {"filled_shells": {"Ni 3d": {"electrons_per_atom": 8.1, "centre_eV": -3.41, "lower_mark_eV": -5.7, "upper_mark_eV": -1.3}, "Sn 5s": {"electrons_per_atom": 0.6, "centre_eV": -6.95, "lower_mark_eV": -7.6, "upper_mark_eV": -3.9}, "Sn 5p": {"electrons_per_atom": 0.9, "centre_eV": -4.84, "lower_mark_eV": -6.1, "upper_mark_eV": -2.4}, "O 2p": {"electrons_per_atom": 5.1, "centre_eV": -3.2, "lower_mark_eV": -5.8, "upper_mark_eV": -1.2}}, "shares_within_0.3_eV_of_the_valence_band_top_percent": {"O 2p": 74, "Ni 3d": 25, "the rest": 2}, "shares_within_0.3_eV_of_the_conduction_band_bottom_percent": {"O 2p": 55, "Ni 3d": 39, "the rest": 5}, "shares_of_the_highest_filled_state_percent": {"O 2p": 75, "Ni 3d": 24, "the rest": 1}, "shares_of_the_lowest_empty_state_percent": {"O 2p": 52, "Ni 3d": 41, "Sn 5p": 1, "the rest": 7}, "other_spins_edge_below_the_valence_band_top_eV": 0.88, "other_spins_edge_above_the_conduction_band_bottom_eV": 1.57, "top_and_bottom_have_opposite_spins": false}, "structure": {"cell": {"a": 10.187, "b": 5.93, "c": 5.933, "beta": 125.79}, "sites": [["Li", "2a", 0, 0, 0], ["Li", "2b", 0, 0.5, 0], ["Li", "4e", 0.25, 0.25, 0], ["Ni", "2c", 0, 0, 0.5], ["Ni", "4f", 0.25, 0.25, 0.5], ["Sn", "2d", 0, 0.5, 0.5], ["O", "4i", 0.2483, 0, 0.7037], ["O", "4i", 0.2543, 0, 0.2407], ["O", "8j", 0.0171, 0.2513, 0.2744]], "relaxed_in": "r²SCAN+U (U = 2.4 eV on Ni)", "starting_structure": "a calculated one from the Alexandria database"}, "ground_state": {"method": "r²SCAN+U", "program": "our DFT code", "energy_above_hull_meV_per_atom": 23, "magnetic_order": "ferromagnetic"}, "notes_on_the_results": {"notes": ["The remaining notes are on the crystal's structure and ground state.", "The electrons with a U may settle in several states, and this is the lowest that a search found in this cell."]}, "run_times": {"this_property": ["Our DFT code, r²SCAN+U single point with density of states (16 atoms, 7×7×7 k-mesh, 13×13×13 k-mesh for the density of states, spin-polarised): 3.0 min on 16 vCPUs (Intel Xeon)."]}}